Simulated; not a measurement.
{"title": "Selective deposition: a molecule's loss from a full layer of Si(nBu)(OH)₃ [butyltrihydroxysilane] on amorphous SiO₂ with 4.1 OH per nm², by H₂O [water]", "notation": "A star marks what is bound to the surface. Where an atom or a bond is called the face's, it may be the layer's.", "scope": "Only a few sorts of loss were searched, and “the by-product” is whatever leaves the layer. No other isomer of what leaves was searched.", "series": [{"series": "Selective deposition: a molecule's loss from a layer of Si(nBu)(OH)₃ [butyltrihydroxysilane] on each surface, by H₂O [water]", "what_changes": "the surface"}, {"series": "Selective deposition: a molecule's loss from a layer of each inhibitor on amorphous SiO₂ with 4.1 OH per nm², by H₂O [water]", "what_changes": "the inhibitor"}, {"series": "Selective deposition: a molecule's loss from a layer of Si(nBu)(OH)₃ [butyltrihydroxysilane] on amorphous SiO₂ with 4.1 OH per nm², by each co-reactant", "what_changes": "the co-reactant"}], "method": {"slab": "The slab was cut from a glass that the learned potential PET-MAD-S 1.6 quenched from the melt, and that r²SCAN+rVV10 relaxed to zero stress. Its lower part is held, and the cut bonds there are capped with H or OH. That potential chose which silanols to condense, and annealed the top, and r²SCAN+rVV10 then chose among several forms. It carries a layer of SiC₄H₁₁O₂ from Si(nBu)(OH)₃, held by Si–O bonds, in place of some of the face's H (Si(nBu)(OH)₃ + H* → SiC₄H₁₁O₂* + H₂O), with 4 in the cell, or 2.8 per nm². Learned potentials proposed that packing, and it's full by our own criterion. For each sort of loss up to three molecules were tried, from the half that the potential finds better held (or the nearest pairs, for a disulfide), and the easiest is given. A weaker one may go sooner, and the last ones later. For this record DFT relaxed all but the 34 held atoms of the slab's 169 (Si₃₃C₁₆H₅₂O₆₈), in a periodic cell of 12.05 by 12.04 Å at 91° (1.45 nm²) that is 32.5 Å high.", "dft": "Plane-wave PAW DFT, with a cutoff of 540 eV (around which the plane waves fade out), the Γ point alone, Gaussian smearing of 0.01 eV and a dipole correction. Each gas is one molecule in a box, at the same cutoff. Structures were converged on r²SCAN+rVV10's own forces, to 0.03 eV/Å unless a doubt says otherwise, by our optimiser, in which a learned potential only chooses the next point. Each energy is then a single point with a search for lower electronic states, magnetic ones included. The values in HSE06-D3(BJ), optB88-vdW, rev-vdW-DF2 and ωB97M-V are such single points on r²SCAN+rVV10's structures, and not those methods' own minima or saddles.", "search_for_poses": "The bound state is the lowest unreacted one that the searches for reactions met, so only places near the reacting sites were tried.", "search_for_reactions": "The sorts of reaction were chosen by rule, from the molecule's groups and the face's sites. Each was searched with the potential PET-MAD (PET-MAD-S 1.6, learned from r²SCAN without spin), with D3(BJ) added, from many docked starts at a few sites of each kind, by climbing from half-made bonds and by driving them. DFT followed the likeliest paths of the likeliest sorts, going by their tops and by how firmly their products are held. A product is its own path's, and a lower one may lie at another site. A saddle has a negative curvature in DFT, and was followed down on both sides. No barrier was searched for between the gas, the bound state and a path's own start. A lower path, or another reaction altogether, may exist.", "warnings": "The optimiser's points go through the program's interface for dynamics, which can warn of a trajectory's energy whenever the search jumps to an unrelated structure. A real change of electronic state at a given structure shows against its single point, and is then listed as a doubt.", "states": "All of these are r²SCAN+rVV10's, unless a key names another method. An atom's number is its place in the cell, and a bonded neighbour is any atom within about 1.3 times the sum of the covalent radii, which at a saddle can be a mere contact. Energies count from the surface before the step, with any arriving gas far away. An imaginary wavenumber is from DFT's curvature along a direction that the optimiser's model gave, so its size is a lower limit. A slab's gap and edges are those of the whole thin slab at its k-points, surface states and underside included, so they aren't the material's own. Where a molecule has no bound empty level, its LUMO is a state of its box. The dipole is the whole cell's, and is positive where its positive end is on top. Lists of vibrations hold the other atoms still, and so can give a smaller imaginary one. Positions are those of the molecule and the atoms that hold it, with the vacuum along +z."}, "known_errors": ["This method's transition states missed our check against measurements: r²SCAN+rVV10 put 18 of 19, mostly of small molecules on silicon and metals, lower against the gas than experiments do, and was off by 0.38 eV on average (76% of their mean size, or 3.7 decades in a rate at 250 °C), and rev-vdW-DF2 by 0.30 eV (59%). A second check judged r²SCAN+rVV10's mean errors by pass marks that we fixed beforehand. Its measurements are mostly of small molecules, and its desorptions mostly of weakly bound ones, near 200 K. The 55 free-energy barriers to desorption from metals were 22% off, mostly too high, which passes, but is no better than guessing one value for all (rev-vdW-DF2 was 30% off, mostly too low, and misses). Without Au and Ag r²SCAN+rVV10's error is 32%, which would miss. The 31 on bare oxides and graphite were 18% off, which passes (rev-vdW-DF2 was 29% off, and misses). The 20 prefactors of desorption were 1.5 decades off, mostly too high, which only just passes, but is no better than guessing one value for all. The 16 free-energy barriers to a first reaction on metals were 26% off, mostly too low, which misses (rev-vdW-DF2 was 26% off, mostly too low, and misses). The 14 free-energy barriers to a layer's decomposition on metals were 51% off, mostly too high, which misses, and is no better than guessing one value for all (rev-vdW-DF2 was 50% off, and misses). The worst was four times too high, in a perfect layer that left its fragments no free site, and 3 more layers gave no value. The 10 chances that a precursor reacts at a collision were 4.2 decades off, too high in 8, which misses, and is no better than guessing one value for all (rev-vdW-DF2 was 4.0 decades off, too high in 8, and misses). About half of those references are our estimates from the dose that saturates a face, whereas the calculation is for its best site. The 12 chances that H₂ or CH₄ reacts at a collision with a metal were 1.6 decades off, too high in 12, which passes (rev-vdW-DF2 was 1.0 decades off, too high in 10, and passes). The 43 full layers' densities were 27% off, which misses. On metals the outcome was right for 42 of 43 molecules that react on heating, and 18 of 27 that leave whole, which misses. Another 5 of its slowest cases hadn't ended. No rate was checked for a precursor of Mo, Ru or Hf, on a native oxide, or for any precursor on a layer.", "Outside the rates, energies are electronic ones, extrapolated to no smearing, with no zero-point, thermal or entropy terms and no spin–orbit coupling. They hold for this slab and coverage, and the slab's size wasn't varied for this case.", "The layer is one small, perfect patch, and its neighbours' rearranging adds noise to every energy. A molecule beside a gap, a step or an earlier loss may go much sooner. One that has made further bonds to the face or to its neighbours, which this layer leaves out, may go much later.", "These are calculated steps on ideal slabs, and no forecast of whether or where a film grows, even where the methods agree. A rule that we built on such steps called 22 of 50 published cases of selective deposition rightly (44%), where always saying “no selectivity” gets 25.", "The SiO₂ slab isn't in its lowest form. The values here count from the slab as it was prepared, unless they say otherwise."], "doubts": ["This is one patch of 1.5 nm² of one glass, whose sites differ from each other and from other patches'. It has strained small rings, and hollows about 5 Å deep."], "binding": {"value": {"quantity": "adsorption energy, which is negative where it binds. With its sign turned it's the barrier to desorption, if none lies in the way of adsorption", "eV": {"r²SCAN+rVV10": -0.82, "HSE06-D3(BJ)": -0.75, "optB88-vdW": -0.89, "rev-vdW-DF2": -0.75, "ωB97M-V": -0.79}, "agreement": "The slab's 5 methods with dispersion agree on the sign, and span 0.14 eV, or 17% of r²SCAN+rVV10's value."}, "held_by": "1 hydrogen bond between its O and the face's H and 2 hydrogen bonds between its H and the face's O", "shortest_distances_Å": {"its O to the face's H": 1.7, "its H to the face's O": 1.98}, "states": {"the surface alone": {"bonded_neighbours_Å": {"H115": "O114 0.96", "O132": "H133 0.96, Si116 1.64"}, "bader_charges_e": {"H115": 0.6, "O132": -1.46}, "gap_eV": {"r²SCAN+rVV10": 5.06, "HSE06-D3(BJ)": 6.0}, "band_edges_from_the_vacuum_eV": {"r²SCAN+rVV10": {"highest_filled": -7.01, "lowest_empty": -1.95}, "HSE06-D3(BJ)": {"highest_filled": -7.7, "lowest_empty": -1.7}}, "dipole_e_Å": -0.54}, "the free molecule": {"bonded_neighbours_Å": {"O170": "H171 0.96, H172 0.96", "H172": "O170 0.96"}, "bader_charges_e": {"O170": -1.13, "H172": 0.57}, "homo_lumo_gap_eV": {"r²SCAN+rVV10": 7.22, "HSE06-D3(BJ)": 7.97}}, "the bound molecule": {"bonded_neighbours_Å": {"H115": "O114 0.99", "O132": "H133 0.96, Si116 1.65", "O170": "H171 0.97, H172 0.97", "H172": "O170 0.97"}, "bader_charges_e": {"H115": 0.66, "O132": -1.46, "O170": -1.22, "H172": 0.62, "sum over the atoms from the gas": 0.01}, "gap_eV": {"r²SCAN+rVV10": 5.11, "HSE06-D3(BJ)": 6.04}, "dipole_e_Å": -0.66}}, "vibrations": {"method": "r²SCAN+rVV10, harmonic, with imaginary wavenumbers written as negative", "moving_atoms": "H4O3", "zero_point_energy_less_the_reactants_eV": 0.1, "wavenumbers_per_cm": [3779, 3761, 3609, 3163, 1655, 1055, 998, 878, 803, 698, 575, 514, 496, 396, 365, 308, 242, 223, 196, 126, 107]}, "positions_Å": "O114 1.36 2.48 15.35; H115 2.26 2.32 14.99; Si116 5.55 5.82 15.51; O132 4.93 5.23 14.11; H133 4.64 5.82 13.41; O170 3.85 2.50 14.40; H171 4.57 1.97 14.77; H172 4.19 3.40 14.31"}, "reactions": [{"sort": "the group's removal with the co-reactant", "equation": "C₄H₁₁O₂Si* + H₂O → C₄H₁₂O₃Si + H*", "reacting_bonds": {"where_the_path's_search_began": "with its hydrogen going to an O atom bonded to two Si, for the first molecule that was tried", "bonds_to_form": ["Si134–O170", "H171–O96"], "bonds_to_break": ["O170–H171", "Si134–O96"]}, "outcome": "One saddle was found on the path.", "values": [{"quantity": "barrier, from the bound molecule to the highest saddle", "eV": {"r²SCAN+rVV10": 1.68, "HSE06-D3(BJ)": 1.71, "optB88-vdW": 1.74, "rev-vdW-DF2": 1.6, "ωB97M-V": 1.78}, "agreement": "The slab's 5 methods with dispersion span 0.18 eV, or 11% of r²SCAN+rVV10's value."}, {"quantity": "energy of the highest saddle, from the reactants apart", "eV": {"r²SCAN+rVV10": 0.86, "HSE06-D3(BJ)": 0.96, "optB88-vdW": 0.85, "rev-vdW-DF2": 0.84, "ωB97M-V": 0.99}, "agreement": "The slab's 5 methods with dispersion agree on the sign, and span 0.15 eV, or 17% of r²SCAN+rVV10's value."}, {"quantity": "reaction energy with all the products on the surface, from the reactants apart", "eV": {"r²SCAN+rVV10": -0.15, "HSE06-D3(BJ)": -0.06, "optB88-vdW": -0.15, "rev-vdW-DF2": -0.12, "ωB97M-V": -0.09}, "agreement": "The slab's 5 methods with dispersion agree on the sign, and span 0.09 eV, or 60% of r²SCAN+rVV10's value."}, {"quantity": "reaction energy with the by-product in the gas, from the reactants apart", "eV": {"r²SCAN+rVV10": 1.13, "HSE06-D3(BJ)": 1.23, "optB88-vdW": 1.38, "rev-vdW-DF2": 1.08, "ωB97M-V": 1.2}, "agreement": "The slab's 5 methods with dispersion agree on the sign, and span 0.30 eV, or 27% of r²SCAN+rVV10's value."}, {"quantity": "desorption energy of the by-product, which includes the surface's relaxation afterwards, with no barrier searched for", "eV": {"r²SCAN+rVV10": 1.28, "HSE06-D3(BJ)": 1.29, "optB88-vdW": 1.53, "rev-vdW-DF2": 1.2, "ωB97M-V": 1.29}, "agreement": "The slab's 5 methods with dispersion agree on the sign, and span 0.33 eV, or 26% of r²SCAN+rVV10's value."}], "states": [{"state": "the path's start", "is": "a minimum", "energy_eV": -0.46, "lengths_Å": {"Si134–O170": 4.16, "H171–O96": 2.97, "O170–H171": 0.96, "Si134–O96": 1.65}}, {"state": "the saddle", "is": "a saddle", "energy_eV": 0.86, "lengths_Å": {"Si134–O170": 1.8, "H171–O96": 1.53, "O170–H171": 1.02, "Si134–O96": 2.15}, "angles_deg": {"H171–O170–Si134": 93, "O96–Si134–O170": 71, "O170–H171–O96": 128, "Si134–O96–H171": 67}, "imaginary_wavenumber_per_cm": 183, "bonded_neighbours_Å": {"O96": "Si74 1.56, Si134 2.15", "Si134": "O150 1.65, O148 1.66, O170 1.80, O96 2.15, C138 1.86", "O170": "H171 1.02, H172 1.03, Si134 1.80", "H171": "O170 1.02"}, "bader_charges_e": {"O96": -1.6, "Si134": 3.2, "O170": -1.4, "H171": 0.65}, "gap_eV": {"r²SCAN+rVV10": 5.34, "HSE06-D3(BJ)": 6.32}, "dipole_e_Å": -0.2}, {"state": "the path's end", "is": "a minimum", "energy_eV": -0.15, "lengths_Å": {"Si134–O170": 1.64, "H171–O96": 0.98, "O170–H171": 1.81, "Si134–O96": 3.16}, "bonded_neighbours_Å": {"O96": "H171 0.98, Si74 1.60", "Si134": "O148 1.64, O170 1.64, O150 1.65, C138 1.85", "O170": "H172 0.98, Si134 1.64", "H171": "O96 0.98"}, "bader_charges_e": {"O96": -1.49, "Si134": 3.23, "O170": -1.49, "H171": 0.65}, "gap_eV": {"r²SCAN+rVV10": 5.23, "HSE06-D3(BJ)": 6.17}, "dipole_e_Å": -0.18}, {"state": "the surface after the step", "is": "a minimum", "lengths_Å": {"H171–O96": 0.98}, "bonded_neighbours_Å": {"O96": "H171 0.98, Si74 1.59", "H171": "O96 0.98"}, "bader_charges_e": {"O96": -1.49, "H171": 0.66}, "gap_eV": {"r²SCAN+rVV10": 5.25, "HSE06-D3(BJ)": 6.19}, "band_edges_from_the_vacuum_eV": {"r²SCAN+rVV10": {"highest_filled": -6.82, "lowest_empty": -1.57}, "HSE06-D3(BJ)": {"highest_filled": -7.51, "lowest_empty": -1.33}}, "dipole_e_Å": -0.23}, {"state": "the leaving gas", "is": "a molecule of SiC₄H₁₂O₃", "lengths_Å": {"Si134–O170": 1.64}, "bonded_neighbours_Å": {"Si134": "O170 1.64, O150 1.64, O148 1.64, C138 1.85", "O170": "H172 0.96, Si134 1.64"}, "bader_charges_e": {"Si134": 3.23, "O170": -1.43}, "homo_lumo_gap_eV": {"r²SCAN+rVV10": 6.62, "HSE06-D3(BJ)": 7.07}}], "vibrations_at_its_top": {"method": "r²SCAN+rVV10, harmonic, with imaginary wavenumbers written as negative", "moving_atoms": "C4H16O6Si", "zero_point_energy_less_the_reactants_eV": 0.08, "wavenumbers_per_cm": [3874, 3601, 3535, 3362, 3319, 3108, 3089, 3075, 3028, 3023, 3009, 3004, 2991, 2978, 2908, 2669, 1600, 1498, 1485, 1482, 1472, 1433, 1391, 1374, 1337, 1316, 1300, 1239, 1223, 1222, 1111, 1101, 1072, 1071, 1051, 1041, 1022, 1019, 964, 933, 895, 887, 869, 842, 807, 780, 751, 739, 732, 718, 696, 688, 661, 625, 582, 571, 438, 426, 403, 374, 346, 339, 311, 286, 278, 265, 257, 251, 241, 221, 212, 189, 171, 145, 141, 120, 90, 78, 64, 52, -176]}, "positions_Å": {"the saddle": "Si74 7.45 1.71 14.93; O96 7.50 2.52 16.26; Si134 8.01 3.22 18.24; C135 9.48 -2.00 17.72; C136 9.24 -0.85 18.69; C137 8.59 0.35 18.01; C138 8.34 1.53 18.94; H139 9.95 -2.86 18.20; H140 8.54 -2.34 17.27; H141 10.13 -1.68 16.90; H142 10.20 -0.53 19.13; H143 8.62 -1.19 19.53; H144 9.24 0.67 17.20; H145 7.65 0.03 17.54; H146 7.54 1.29 19.66; H147 9.23 1.70 19.56; O148 8.04 4.26 19.53; H149 7.40 4.10 20.22; O150 9.27 3.92 17.45; H151 9.20 3.89 16.47; O170 6.23 3.38 17.98; H171 6.26 2.87 17.10; H172 5.80 4.26 17.69", "the surface after the step": "Si74 7.36 1.89 14.90; O96 7.34 2.78 16.22; H171 6.60 3.39 16.40"}}], "rates": {"about": "Rates are by transition-state theory, from each named method's energies on r²SCAN+rVV10's structures, with a value for each temperature. The spread is the range of the methods' logarithms. rev-vdW-DF2 and optB88-vdW are close kin, so their agreement shows little. Gases are ideal, with their translation, rigid rotation, symmetry number and spin. Calculated vibrations are r²SCAN+rVV10's harmonic ones, of the whole molecule and of the surface's light atoms that it engages. A small imaginary one counts as real, and any under 50 cm⁻¹ is raised to that. Every site is taken to cover 0.2 nm², to match the calculated one, to ignore its neighbours and to trap each molecule that strikes it while it's empty. Desorption follows from that by detailed balance. “At once” marks a constant over kT/h, about 10¹³ s⁻¹, where this theory fails and no spread is given. A reaction's rate is how fast an unreacted site is converted for good, if that were its only reaction. A layer's group that leaves as a molecule counts as lost only once it's in the gas. The rate includes the wait for a molecule, so it can't exceed the collisions, and methods that all reach that limit may still differ on the barrier. Tunnelling, other conformers and a weakly bound molecule's free gliding are left out, so the spread isn't the whole error. These are single steps on an ideal face, and not rates of growth.", "celsius": [150, 250, 350, 450], "gas_pressure_Pa": 10, "log10_collisions_with_a_site_per_second": [4.8, 4.7, 4.7, 4.7], "the_whole_molecule": {"vibrations": "calculated", "entropy_of_adsorption_J_per_mol_K_at_250_C_and_1_bar": -144, "desorption": {"log10_prefactor_per_second_at_250_C": 16.0, "arrhenius_activation_energy_eV_at_250_C": {"r²SCAN+rVV10": 0.72, "rev-vdW-DF2": 0.65, "optB88-vdW": 0.78, "HSE06-D3(BJ)": 0.64, "ωB97M-V": 0.69}, "log10_rate_constant_per_second": {"r²SCAN+rVV10": [7.5, 9.1, 10.2, 11.0], "rev-vdW-DF2": [8.3, 9.8, 10.8, 11.5], "optB88-vdW": [6.7, 8.5, 9.7, 10.5], "HSE06-D3(BJ)": [8.4, 9.8, 10.8, 11.5], "ωB97M-V": [7.8, 9.4, 10.4, 11.2], "spread": [1.7, 1.3, 1.1, 1.0]}}, "log10_share_of_sites_taken_if_it_did_not_react": {"r²SCAN+rVV10": [-2.7, -4.4, -5.5, -6.3], "rev-vdW-DF2": [-3.5, -5.0, -6.1, -6.8], "optB88-vdW": [-1.9, -3.8, -5.0, -5.9], "HSE06-D3(BJ)": [-3.6, -5.1, -6.1, -6.9], "ωB97M-V": [-3.0, -4.7, -5.8, -6.5], "spread": [1.7, 1.3, 1.1, 1.0]}}, "reactions": [{"equation": "C₄H₁₁O₂Si* + H₂O → C₄H₁₂O₃Si + H*", "vibrations": "calculated", "over_its_transition_state_from_the_bound_molecule": {"log10_prefactor_per_second_at_250_C": 11.4, "arrhenius_activation_energy_eV_at_250_C": {"r²SCAN+rVV10": 1.64, "rev-vdW-DF2": 1.55, "optB88-vdW": 1.69, "HSE06-D3(BJ)": 1.66, "ωB97M-V": 1.73}, "log10_rate_constant_per_second": {"r²SCAN+rVV10": [-8.1, -4.4, -1.9, 0.0], "rev-vdW-DF2": [-7.1, -3.6, -1.2, 0.6], "optB88-vdW": [-8.7, -4.9, -2.3, -0.4], "HSE06-D3(BJ)": [-8.4, -4.6, -2.1, -0.2], "ωB97M-V": [-9.3, -5.3, -2.6, -0.7], "spread": [2.2, 1.7, 1.4, 1.3]}}, "log10_reverse_rate_constant_per_second": {"r²SCAN+rVV10": [-0.7, 1.5, 3.0, 4.1], "rev-vdW-DF2": [-0.1, 2.0, 3.5, 4.5], "optB88-vdW": [-0.6, 1.6, 3.1, 4.2], "HSE06-D3(BJ)": [-0.8, 1.5, 3.0, 4.1], "ωB97M-V": [-1.5, 0.9, 2.5, 3.7], "spread": [1.4, 1.1, 1.0, 0.8]}, "desorption_of_its_by_product": {"log10_prefactor_per_second_at_250_C": 19.9, "arrhenius_activation_energy_eV_at_250_C": {"r²SCAN+rVV10": 1.18, "rev-vdW-DF2": 1.1, "optB88-vdW": 1.43, "HSE06-D3(BJ)": 1.19, "ωB97M-V": 1.19}, "log10_rate_constant_per_second": {"r²SCAN+rVV10": [5.8, 8.5, 10.3, 11.6], "rev-vdW-DF2": [6.8, 9.3, 11.0, 12.2], "optB88-vdW": [2.8, 6.1, 8.3, 9.9], "HSE06-D3(BJ)": [5.7, 8.4, 10.3, 11.6], "ωB97M-V": [5.6, 8.4, 10.2, 11.5], "spread": [4.0, 3.2, 2.7, 2.3]}}, "log10_chance_that_a_colliding_molecule_reacts_before_it_leaves": {"r²SCAN+rVV10": [-15.6, -13.5, -12.1, -11.0], "rev-vdW-DF2": [-15.4, -13.3, -11.9, -10.9], "optB88-vdW": [-15.4, -13.4, -12.0, -11.0], "HSE06-D3(BJ)": [-16.8, -14.5, -12.9, -11.7], "ωB97M-V": [-17.1, -14.7, -13.1, -11.9], "spread": [1.7, 1.4, 1.2, 1.0]}, "log10_rate_per_site_per_second": {"r²SCAN+rVV10": [-10.8, -8.8, -7.4, -6.4], "rev-vdW-DF2": [-10.6, -8.6, -7.2, -6.2], "optB88-vdW": [-10.7, -8.7, -7.3, -6.3], "HSE06-D3(BJ)": [-12.0, -9.7, -8.2, -7.1], "ωB97M-V": [-12.3, -10.0, -8.4, -7.2], "spread": [1.7, 1.4, 1.2, 1.0]}}]}, "run_times": ["r²SCAN+rVV10 relaxation, with the learned potential PET-MAD choosing the steps, 5 runs (152 to 172 atoms): 76 to 350 s each on 16 vCPUs (AMD EPYC, Intel Xeon).", "r²SCAN+rVV10 single point, with a search for lower electronic states, 8 runs (152 to 172 atoms): 50 to 270 s each on 16 vCPUs (AMD EPYC, Intel Xeon).", "r²SCAN+rVV10 relaxation of a molecule in the DFT code, with the learned potential PET-MAD choosing the steps, 2 runs (3 to 20 atoms): 14 to 84 s each on 8 vCPUs (AMD EPYC, Intel Xeon).", "r²SCAN+rVV10 single point of a molecule in the DFT code, with a search for lower electronic states, 2 runs (3 to 20 atoms): 15 to 70 s each on 8 vCPUs (AMD EPYC, Intel Xeon).", "search for the step's paths with the learned potential PET-MAD and D3(BJ) (172 atoms): 5,785 s on 32 vCPUs (AMD EPYC).", "r²SCAN+rVV10 search for saddles and their ends in the DFT code, with the learned potential PET-MAD choosing the steps (172 atoms): 743 s on 16 vCPUs (AMD EPYC).", "anneals by molecular dynamics, and relaxations with a learned potential, and not DFT (152 atoms): 54 s on one shared H100.", "rev-vdW-DF2 single point of a molecule in the DFT code, with a search for lower electronic states, 2 runs (3 to 20 atoms): 9 to 26 s each on 8 vCPUs (AMD EPYC).", "optB88-vdW single point of a molecule in the DFT code, with a search for lower electronic states, 2 runs (3 to 20 atoms): 16 to 26 s each on 8 vCPUs (AMD EPYC).", "HSE06-D3(BJ) single point of a molecule in the DFT code, with a search for lower electronic states (3 atoms): 10 s on 8 vCPUs (AMD EPYC).", "ωB97M-V single point of a molecule in the DFT code, with a search for lower electronic states (3 atoms): 44 s on 8 vCPUs (AMD EPYC).", "HSE06-D3(BJ) single point of a molecule in the DFT code, with a search for lower electronic states (20 atoms): 94 s on 16 vCPUs (Intel Xeon).", "ωB97M-V single point of a molecule in the DFT code, with a search for lower electronic states (20 atoms): 56 s on 16 vCPUs (AMD EPYC).", "rev-vdW-DF2 single point, with a search for lower electronic states (169 atoms): 81 s on 16 vCPUs (Intel Xeon).", "optB88-vdW single point, with a search for lower electronic states (169 atoms): 57 s on 16 vCPUs (AMD EPYC).", "HSE06-D3(BJ) single point, with a search for lower electronic states (169 atoms): 540 s on 16 vCPUs (Intel Xeon).", "ωB97M-V single point, with a search for lower electronic states (169 atoms): 645 s on 16 vCPUs (AMD EPYC).", "rev-vdW-DF2 single points on 4 structures in the DFT code, with a search for lower electronic states (172 atoms): 466 s on 16 vCPUs (Intel Xeon).", "optB88-vdW single points on 4 structures in the DFT code, with a search for lower electronic states (172 atoms): 459 s on 16 vCPUs (Intel Xeon).", "HSE06-D3(BJ) single points on 4 structures in the DFT code, with a search for lower electronic states (172 atoms): 1,856 s on 16 vCPUs (Intel Xeon).", "ωB97M-V single points on 4 structures in the DFT code, with a search for lower electronic states (172 atoms): 9,470 s on 16 vCPUs (Intel Xeon).", "r²SCAN+rVV10 force constants by finite differences in the DFT code, 13 runs (152 to 172 atoms): 484 to 3,128 s each on 16 vCPUs (AMD EPYC, Intel Xeon).", "r²SCAN+rVV10 force constants by finite differences in the DFT code, 2 runs (3 to 20 atoms): 57 to 837 s each on 8 vCPUs (AMD EPYC)."]}